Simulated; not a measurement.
{"formula": "BaCaZn2In2", "space_group": "P-3m1", "property": "optical response and colour of a metal", "method": {"name": "r²SCAN", "program": "dft", "known_error": "In our tests on 21 metals, its reflectance near 633 nm missed the measured one by 4 percentage points in the median, but by 19 to 28 in copper, TiN and AuAl₂, and in an earlier test by 38 in VN."}, "notes": ["The spectrum is that of independent particles, without local fields or spin–orbit coupling. The free electrons' damping isn't calculated, but taken as 0.1 eV. The transitions between bands are smeared by 0.1 eV, and their lifetimes, which would smooth peaks and dips, are left out.", "A reflectance is a flat surface's at normal incidence, and the colour is that of its mirror reflection in daylight. They and ε are means over polarisations. The film is free-standing and has that mean ε, and the sunlight is AM1.5G. The sphere is far smaller than the wavelength, and a value for a range is a mean over photon energy. The dip is the lowest clear local minimum from 390 to 750 nm, and its place is only rough.", "The lowest plasmon is taken as the first energy at which ε₁ rises through zero with an ε₂ under 2, or under 5 if that zero is sharp. The strongest peak of energy loss can lie far higher. Over 8 eV ε₁ often grazes zero, so the plasmon can be many eV wide, and another zero could have counted. Its energy hasn't been tested against measurement."], "structure": {"cell": {"a": 4.806, "c": 8.19}, "sites": [["Ba", "1a", 0, 0, 0], ["Ca", "1b", 0, 0, 0.5], ["Zn", "2d", "1/3", "2/3", 0.3097], ["In", "2d", "1/3", "2/3", 0.7001]], "relaxed_in": "r²SCAN", "starting_structure": "a calculated one from the Alexandria database"}, "values": {"unscreened_plasma_energy_of_free_electrons_eV": 3.55, "least_unscreened_plasma_energy_over_polarisations_eV": 3.23, "polarisation_of_plasmon_and_onset": "across c", "lowest_plasmon_eV": 10.53, "interband_onset_eV": null, "reflectance_percent": {"450 nm": 50, "550 nm": 59, "633 nm": 58, "650 nm": 57}, "permittivity_at_633_nm": {"ε1": -2.9, "ε2": 21}, "dip_in_reflectance": {"wavelength_nm": 390, "reflectance_percent": 47}, "interband_ε2": {"0.5 eV": 6.9, "0.75 eV": 18, "1 eV": 32, "1.25 eV": 27, "1.5 eV": 24, "2 eV": 20, "3 eV": 11, "5 eV": 4.0}, "plasmonic_quality_−ε1/ε2_at_633_nm": 0.14, "colour_CIELAB": {"L*": 80, "a*": 0, "b*": 8, "C*": 8}, "sunlight_absorbed_by_an_opaque_piece_percent": 45, "daylight_through_a_10_nm_film_percent": 27, "width_of_hyperbolic_range_eV": 0.0, "absorption_of_a_small_sphere_in_water_um2_per_um3": {"400 to 700 nm": 19, "700 to 1350 nm": 4.9}, "mean_interband_ε2_from_800_to_2500_nm": 23}, "ground_state": {"method": "r²SCAN", "program": "dft", "energy_above_hull_meV_per_atom": 15, "magnetic_order": "none"}, "notes_on_the_results": {"notes": ["The free electrons' plasma energy is 3.55 eV (3.7 across c and 3.2 along c). The plasmon is given for light polarised across c, where the crystal conducts best. That polarisation's ε₁ first rises through zero at 0.59 eV, but with an ε₂ of 18 that is too damped to count as a plasmon. The lowest zero that is sharp, or has little loss, is the plasmon at 10.53 eV.", "Up to 8 eV, the mean ε₂ of the transitions between bands has a local peak of 31 at 1.0 eV. For light polarised across c, the ε₂ of the transitions between bands is already over 1 at 0.3 eV, the lowest energy that is looked at, so no onset is given. A clear window, in which it stays under 1 just above the plasmon, is looked for only where the plasmon lies under 5 eV.", "At 633 nm, by axis, ε is −6.9 + 22i across c and 5.0 + 19i along c. Depending on the polarisation, it reflects 62% across c and 49% along c, a contrast of 12 points by the unrounded values.", "The absorption of a small sphere of it in water has no strong, clear peak between 0.5 and 5 eV, but rises to 127 μm² per μm³ by 5 eV. The sphere's plasmon needs ε₁ near −3.5 and a small ε₂.", "From 1.25 eV to 2.23 eV, ε₁ is negative for one polarisation and positive for another. But to count as hyperbolic it has to be larger in size than ε₂ in both, and no such range is 0.05 eV wide. Within that stretch it comes nearest at 2.08 eV, where ε is −9.5 + 17i across c and 7.5 + 21i along c."]}, "run_times": {"this_property": ["r²SCAN single point with independent-particle optics (6 atoms, 450 k-points, 92 bands, k·p interpolation between the k-points): 51 s on 4 vCPUs (AMD EPYC)."]}}